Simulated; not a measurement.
{"title": "HF splitting its H–F bond, from starts over Al and O, on bare α-Al₂O₃(0001)", "sort": "an etchant's dissociation", "process": "chemical etching, by neutral molecules or atoms in a vacuum, with no ions, light or solvent", "equation": "the surface + HF(g) → F (on 1 Al) + H (on 1 O)", "notation": "A star marks an atom that is bound to the rest of the solid, a dot a dangling bond, and (g) one molecule or atom in the gas.", "surface": "bare α-Al₂O₃(0001).", "molecules": ["HF, hydrogen fluoride"], "series": [{"series": "A molecule parts over two of the surface's atoms (the proton's relay: none; the surface: bare α-Al₂O₃(0001); the atoms to which its halves are drawn: Al and O)", "what_changes": "the etchant", "here": "HF"}, {"series": "A molecule parts over two of the surface's atoms (the etchant: HF; the proton's relay: none; the atoms to which its halves are drawn: a cation and O)", "what_changes": "the surface and its site", "here": "bare α-Al₂O₃(0001); Al and O"}, {"series": "A molecule parts over two of the surface's atoms (the etchant: HF; the proton's relay: none; the surface: bare α-Al₂O₃(0001); the atoms to which its halves are drawn: Al and O; the earlier steps' gas: HF)", "what_changes": "the number of earlier steps on that atom", "here": "0"}], "method": {"slab": "The slab was cut from the bulk crystal, with 4 Al–O₃–Al layers, of which the lowest is held. Its back is bare and relaxed. For this record DFT relaxed all but the 35 held atoms of the slab's 140 (Al₅₆O₈₄), in a periodic cell of 12.58 by 12.58 Å at 120° (1.37 nm²) that is 22.5 Å high.", "dft": "Plane-wave PAW DFT, with a cutoff of 570 eV (around which the plane waves fade out), the Γ point alone, Gaussian smearing of 0.01 eV and a dipole correction. Each gas is one molecule in a box, at the same cutoff. Structures were converged on r²SCAN+rVV10's own forces, to 0.03 eV/Å unless a doubt says otherwise, by our optimiser, in which a learned potential only chooses the next point. Each energy is then a single point with a search for lower electronic states, magnetic ones included. The values in HSE06-D3(BJ), rev-vdW-DF2, RPBE and ωB97M-V are such single points on r²SCAN+rVV10's structures, and not those methods' own minima or saddles. RPBE has no dispersion term, so can put a state that dispersion binds, as it does a large adsorbed molecule, far too high.", "search": "Paths were searched with the potential PET-MAD (PET-MAD-S 1.6, learned from r²SCAN without spin), with D3(BJ) added. From 6 choices of reacting atoms it relaxed 80 poses with the bonds half made, tried to climb from 7 of them to saddles, and drove the bonds from 10 other starts, and found 10 paths, repeats included. The choices were of these sorts: over two bonded atoms; over two atoms that aren't bonded. One of the lowest paths was then tried in DFT. A lower path, or another reaction altogether, may exist. Any barrier between the gas and the path's start wasn't searched for in DFT. Beside those counts, a second search from 26 new starts, with another learned potential, offered DFT no further path.", "zero_point_terms": "They are harmonic, from the vibrations of 8 atoms at and around the reacting bonds, with all the others held."}, "known_errors": ["This sort of step hasn't been checked against measurements. Where 17 saddles from the same search were set against experiments, mostly for small molecules on silicon and metals, r²SCAN+rVV10's energy from the gas was off by 0.38 eV on average (70% of their mean size), and too low in 16.", "In a random 44 steps with a whole barrier, a harder search from another seed moved that by a mean 0.04 eV (3%), and lowered no highest saddle by over 0.05 eV, but in two it found only a barrier 0.3 or 0.5 eV (5 or 48%) higher. Of eight with a partial or stray path, it lowered one by 1.05 eV (75% of those barriers' mean). Of 11 with no barrier, it gave a saddle in one. ", "Energies are electronic ones, extrapolated to no smearing, with no zero-point, thermal or entropy terms and no spin–orbit coupling. They hold for this slab and coverage, and the slab's size wasn't varied for this case."], "reacting_bonds": {"mechanism_searched": "The molecule's F is drawn towards Al, but may end elsewhere. Its H is drawn towards O, but may end elsewhere.", "site_and_mechanism": "over two bonded atoms", "bonds_to_break": ["F141–H142"], "pairs_that_the_search_drew_together": ["Al134–F141", "O121–H142"]}, "outcome": "No barrier was found along this path. DFT followed it downhill to the reacted state. It starts 0.17 eV below the reactants apart, with the gas's nearest atom 3.2 Å from one of the surface's.", "values": [{"quantity": "barrier from the path's start to its end", "definition": "No saddle was found, in r²SCAN+rVV10. The other methods didn't test that.", "eV": {"r²SCAN+rVV10": 0.0}}, {"quantity": "reaction energy", "definition": "The energy of the path's end less that of the reactants apart. It's negative where the step releases energy. The product is the minimum in which this path ends, and may not be the lowest.", "eV": {"r²SCAN+rVV10": -2.45, "HSE06-D3(BJ)": -2.35, "rev-vdW-DF2": -2.29, "RPBE": -2.06, "ωB97M-V": -2.37}, "agreement": "The slab's 4 methods with dispersion agree on the sign, and span 0.16 eV, or 7% of r²SCAN+rVV10's value. RPBE, without dispersion, has the same sign as r²SCAN+rVV10.", "zero_point_term_to_add_eV": {"r²SCAN+rVV10": 0.12}}], "notes": ["A separate search over sites and conformers found no product of this equation alone that lies more than 0.05 eV below this path's."], "states": {"about": "All of these are r²SCAN+rVV10's, unless a key names another method. An atom's number is its place in the cell, and a bonded neighbour is any atom within about 1.3 times the sum of the covalent radii, which at a saddle can be a mere contact. Energies count from the surface before the step, with any arriving gas far away. Stiff vibrations are the harmonic ones above 1300 cm⁻¹, of the atoms around the reacting bonds alone. A slab's gap and edges are those of the whole thin slab at its k-points, surface states and underside included, so they aren't the material's own. Where a molecule has no bound empty level, its LUMO is a state of its box. The dipole is the whole cell's, and is positive where its positive end is on top.", "in_order": [{"state": "the surface before the step", "is": "a minimum", "bonded_neighbours_Å": {"O121": "Al134 1.69, Al107 1.80, Al100 1.89", "Al134": "O113 1.69, O121 1.69, O132 1.69"}, "bader_charges_e": {"O121": -1.71, "Al134": 2.55}, "gap_eV": {"r²SCAN+rVV10": 5.37, "HSE06-D3(BJ)": 6.18}, "band_edges_from_the_vacuum_eV": {"r²SCAN+rVV10": {"highest_filled": -6.65, "lowest_empty": -1.28}, "HSE06-D3(BJ)": {"highest_filled": -7.37, "lowest_empty": -1.19}}, "dipole_e_Å": 0.01}, {"state": "the arriving gas", "is": "a molecule of HF", "lengths_Å": {"F141–H142": 0.92}, "stiff_vibrations_per_cm": [4095], "bonded_neighbours_Å": {"F141": "H142 0.92", "H142": "F141 0.92"}, "bader_charges_e": {"F141": -0.72, "H142": 0.72}, "homo_lumo_gap_eV": {"r²SCAN+rVV10": 9.73, "HSE06-D3(BJ)": 10.74}}, {"state": "the path's start", "is": "no minimum, but the point from which DFT's free relaxation began, as the potential's search placed it", "energy_eV": -0.17, "lengths_Å": {"F141–H142": 0.92, "Al134–F141": 3.37, "O121–H142": 3.23}}, {"state": "the path's end", "is": "a minimum", "energy_eV": -2.45, "lengths_Å": {"F141–H142": 2.56, "Al134–F141": 1.66, "O121–H142": 0.97}, "stiff_vibrations_per_cm": [3710], "bonded_neighbours_Å": {"O121": "H142 0.97, Al134 1.88, Al107 1.89, Al100 2.08", "Al134": "F141 1.66, O132 1.72, O113 1.72, O121 1.88", "F141": "Al134 1.66", "H142": "O121 0.97"}, "bader_charges_e": {"O121": -1.51, "Al134": 2.59, "F141": -0.89, "H142": 0.62, "sum over the atoms from the gas": -0.27}, "gap_eV": {"r²SCAN+rVV10": 5.2, "HSE06-D3(BJ)": 6.08}, "dipole_e_Å": -0.43}]}, "structures": {"about": "Positions in Å of the reacting groups and the atoms that hold them, with the vacuum along +z. The minima and saddles are r²SCAN+rVV10's. The slab is periodic in its plane, so two bonded atoms may be printed a cell apart.", "the path's start": "Al100 1.80 5.18 11.48; Al107 -0.90 4.66 11.76; O113 2.46 2.01 12.63; O121 0.62 4.25 12.64; O132 -0.39 1.53 12.63; Al134 0.90 2.60 12.85; F141 0.71 3.63 16.06; H142 0.68 4.53 15.86", "the path's end": "Al100 1.85 5.19 11.37; Al107 -0.93 4.64 11.73; O113 2.41 2.01 12.58; O121 0.62 4.18 12.70; O132 -0.37 1.54 12.59; Al134 0.91 2.43 13.31; F141 0.92 2.68 14.95; H142 0.78 4.76 13.47"}, "run_times": ["search for the step's paths with the learned potential PET-MAD and D3(BJ) (142 atoms): 905 s on 16 vCPUs (Intel Xeon).", "starts for a second search with the learned potential PET-MAD and D3(BJ) (142 atoms): 230 s on 8 vCPUs (AMD EPYC).", "searches for saddles and their ends with a learned potential, and not DFT (142 atoms): 11 s on one shared H100.", "r²SCAN+rVV10 relaxation, with the learned potential PET-MAD choosing the steps, 4 runs (140 to 142 atoms): 38 to 249 s each on 16 vCPUs (AMD EPYC).", "r²SCAN+rVV10 single point, with a search for lower electronic states, 6 runs (140 to 142 atoms): 39 to 82 s each on 16 vCPUs (AMD EPYC).", "r²SCAN+rVV10 relaxation of a molecule in the DFT code, with the learned potential PET-MAD choosing the steps (2 atoms): 11 s on 8 vCPUs (AMD EPYC).", "r²SCAN+rVV10 single point of a molecule in the DFT code, with a search for lower electronic states (2 atoms): 17 s on 8 vCPUs (AMD EPYC).", "r²SCAN+rVV10 search for saddles and their ends in the DFT code, with the learned potential PET-MAD choosing the steps (142 atoms): 303 s on 16 vCPUs (Intel Xeon).", "search for the lowest product with the learned potential PET-MAD and D3(BJ) (142 atoms): 364 s on 16 vCPUs (Intel Xeon).", "rev-vdW-DF2 single point of a molecule in the DFT code, with a search for lower electronic states (2 atoms): 9 s on 8 vCPUs (AMD EPYC).", "RPBE single point of a molecule in the DFT code, with a search for lower electronic states (2 atoms): 6 s on 8 vCPUs (AMD EPYC).", "HSE06-D3(BJ) single point of a molecule in the DFT code, with a search for lower electronic states (2 atoms): 12 s on 8 vCPUs (AMD EPYC).", "ωB97M-V single point of a molecule in the DFT code, with a search for lower electronic states (2 atoms): 30 s on 8 vCPUs (AMD EPYC).", "rev-vdW-DF2 single point, with a search for lower electronic states, 2 runs (140 to 142 atoms): 53 to 55 s each on 16 vCPUs (AMD EPYC).", "RPBE single point, with a search for lower electronic states, 2 runs (140 to 142 atoms): 20 to 50 s each on 16 vCPUs (AMD EPYC, Intel Xeon).", "HSE06-D3(BJ) single point, with a search for lower electronic states, 2 runs (140 to 142 atoms): 12 to 13 s each on one H100.", "ωB97M-V single point, with a search for lower electronic states (140 atoms): 19 s on one H100.", "ωB97M-V single point, with a search for lower electronic states (142 atoms): 29 s on one H200.", "r²SCAN+rVV10 force constants by finite differences in the DFT code, 2 runs (140 to 142 atoms): 396 to 638 s each on 16 vCPUs (AMD EPYC).", "r²SCAN+rVV10 force constants by finite differences in the DFT code (2 atoms): 25 s on 8 vCPUs (AMD EPYC)."]}